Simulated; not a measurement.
{"formula": "NiRu4Ir4", "space_group": "I4/mmm", "property": "Mössbauer parameters", "of": {"nucleus": "99Ru"}, "method": {"name": "r²SCAN", "program": "dft", "known_error": "In our tests its isomer shifts missed 11 measured ones by 0.06 mm/s on average, of a range of 1.9."}, "notes": ["The parameters are for atoms at rest. Velocities are for the γ ray of 89.4 keV. The coupling is eQVzz, for the excited level's tabulated quadrupole moment Q of +231 mb (Stone, IAEA, INDC(NDS)-0833, 2021).", "The isomer shift is against Ru metal, from the density at the nucleus by a straight line that is fitted to the measured shifts of 11 sites. Four of those are complex ions, which we calculated in salts of our own choice. We haven't compared this nucleus's calculated couplings with measured ones.", "Spin–orbit coupling is left out, which can move the gradients at and beside Ir. In our tests it moved some heavy elements' by next to nothing, and Bi's in Bi₂Se₃ by over half."], "structure": {"cell": {"a": 8.04, "c": 3.774}, "sites": [["Ni", "2a", 0, 0, 0], ["Ru", "8i", 0.3391, 0, 0], ["Ir", "8h", 0.3325, 0.3325, 0]], "relaxed_in": "r²SCAN", "starting_structure": "a calculated one from the Alexandria database"}, "values": {"sites": {"Ru": {"isomer_shift_mm_per_s": -0.04, "quadrupole_coupling_mm_per_s": 0.21, "Vzz_1e21_V_per_m2": 2.77, "asymmetry": 0.22, "Vzz_axis": "at right angles to c (along its bonds to Ni and Ru)"}}}, "ground_state": {"method": "r²SCAN", "program": "dft", "energy_above_hull_meV_per_atom": 47, "magnetic_order": "none"}, "notes_on_the_results": {"notes": ["By Löwdin's projections, Ru's d orbitals hold 7.20 electrons, and dxy + dx²−y² − (dxz + dyz)/2 − dz² is +0.03, with z along the axis of Vzz. These counts move charge from anions to cations, so they compare only between sites with like neighbours, and to about 0.03 electron. A positive imbalance makes Vzz more positive, but uneven p orbitals, which aren't counted, often outweigh it."]}, "run_times": {"this_property": ["r²SCAN single point with electric field gradients (9 atoms, 3,000 k-points): 16 s on 16 vCPUs (AMD EPYC).", "r²SCAN single point with electric field gradients (9 atoms, 1,536 k-points): 56 s on 4 vCPUs (Intel Xeon).", "r²SCAN single point (9 atoms, 648 k-points): 43 s on 4 vCPUs (Intel Xeon).", "Together these used 11 vCPU-minutes."]}}